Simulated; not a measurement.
{"formula": "ZnNiFeF6", "space_group": "P4_2nm", "property": "electronic permittivity and Born charges", "method": {"name": "HSE06 perturbation theory, with the ions held, on the structure from r²SCAN+U (U = 2.4 eV on Ni and 2.5 eV on Fe), in its magnetic order", "program": "dft", "known_error": "In our tests of HSE06 on 15 magnetic insulators, beside four in which it gave no value or didn't finish, the electronic permittivity was typically 6% from the measured one, and no crystal's mean error was much over 10%, except in two compounds of Eu, whose values were 20 and 51% too high."}, "notes": ["The indices and the reflectance, at normal incidence, hold well below the gap and above the vibrations, and the polarisability is by Clausius and Mossotti's relation. A single permittivity is a mean over directions, and the single index and the reflectance follow from the mean electronic permittivity. The principal indices are listed lowest first, and the birefringence is their spread.", "Tensors have x along a and y in the plane of a and b, and a Born tensor is that of the atom at its site's listed position, with a row for each direction of the field. An element's sites are numbered in the structure's order.", "The structure's stability wasn't tested in HSE06.", "The remaining notes are on the crystal's structure and ground state.", "In our tests on five chlorides and bromides, the gap in r²SCAN with a U was up to 1.5 eV too narrow. We have tested no fluoride, whose gap may be several eV too narrow.", "r²SCAN+U can choose the wrong magnetic order, or give one to a crystal that really has none."], "caution": "The crystal's structure or ground state is in some doubt; see the notes after the results.", "structure": {"cell": {"a": 4.691, "c": 9.511}, "sites": [["Zn", "2a", 0, 0, 0], ["Ni", "2a", 0, 0, 0.3345], ["Fe", "2a", 0, 0, 0.6676], ["F", "4c", 0.1947, 0.1947, 0.1688], ["F", "4c", 0.1981, 0.1981, 0.4953], ["F", "4c", 0.2002, 0.2002, 0.8382]], "relaxed_in": "r²SCAN+U (U = 2.4 eV on Ni and 2.5 eV on Fe)", "starting_structure": "a calculated one from the Alexandria database"}, "values": {"electronic_permittivity": 2.38, "refractive_index": 1.54, "principal_refractive_indices": [1.534, 1.534, 1.56], "birefringence": 0.027, "reflectance_below_the_gap": 0.046, "electronic_polarisability_Å3_per_formula_unit": 7.87, "electronic_permittivity_tensor": [[2.35, 0, 0], [0, 2.35, 0], [0, 0, 2.43]], "born_charges_e": [{"site": "Zn", "mean": 2.33, "tensor": [[2.27, -0.15, 0], [-0.15, 2.27, 0], [0, 0, 2.44]]}, {"site": "Ni", "mean": 2.16, "tensor": [[2.09, -0.18, 0], [-0.18, 2.09, 0], [0, 0, 2.29]]}, {"site": "Fe", "mean": 2.3, "tensor": [[2.25, -0.3, 0], [-0.3, 2.25, 0], [0, 0, 2.38]]}, {"site": "F1", "mean": -1.15, "tensor": [[-1.12, -0.45, 0.03], [-0.45, -1.12, 0.03], [0.03, 0.03, -1.21]]}, {"site": "F2", "mean": -1.12, "tensor": [[-1.08, -0.4, -0.01], [-0.4, -1.08, -0.01], [-0.01, -0.01, -1.21]]}, {"site": "F3", "mean": -1.12, "tensor": [[-1.11, -0.43, -0.01], [-0.43, -1.11, -0.01], [-0.01, -0.01, -1.14]]}]}, "ground_state": {"method": "r²SCAN+U", "program": "dft", "energy_above_hull_meV_per_atom": 4, "magnetic_order": "ferrimagnetic", "kind_of_order_is_decided_in_this_method": false}, "notes_on_the_results": {"notes": ["The remaining notes are on the crystal's structure and ground state.", "The magnetic order is undecided, since the lowest states are too close to rank with confidence.", "The gap depends on the order: in r²SCAN+U and on the same k-points, another state, with opposed spins and no net moment, has a gap that is 0.14 eV wider."]}, "run_times": {"this_property": ["HSE06 single point (18 atoms, 32 k-points, spin-polarised): 94 s on 16 vCPUs (Intel Xeon).", "HSE06 DFPT permittivity and Born charges with their ground state (18 atoms, 32 k-points, further k-points of its own for the field's response, spin-polarised): 6.9 min on 32 vCPUs (Intel Xeon).", "Together these used 4.1 vCPU-hours."]}}